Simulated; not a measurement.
{"formula": "Ca2Sb2O6(O2)", "space_group": "P-1", "property": "spin–orbit splittings at the band edges", "method": {"name": "r²SCAN with spin–orbit coupling", "program": "dft", "known_error": "In our tests on 11 semiconductors with no atom heavier than tellurium, r²SCAN's split-off energies were typically 5% under the measured ones (in Carrier and Wei, arXiv:cond-mat/0403409), while its gaps are usually too narrow, and its spin splittings have had only one test against measurement (Sakano et al., arXiv:1205.3005)."}, "notes": ["The bands, and so the gap, were made self-consistent with spin–orbit coupling, with no atom moved.", "The crystal has an inversion, which with time reversal keeps every level twofold, so no band's spins are split.", "The remaining notes are on the crystal's structure and ground state.", "The gap in r²SCAN is typically 20 to 30% too narrow, by our tests."], "values": {"r²SCAN_gap_without_the_coupling_eV": 3.31, "r²SCAN_gap_with_the_coupling_eV": 3.31, "valence_top_at": "Γ", "conduction_bottom_at": "Γ", "valence_spin_splitting_meV": 0, "valence_spin_splitting_coefficient_α_eV_Å": 0, "conduction_spin_splitting_meV": 0, "conduction_spin_splitting_coefficient_α_eV_Å": 0}, "structure": {"cell": {"a": 5.225, "b": 5.551, "c": 6.236, "alpha": 74.04, "beta": 78.94, "gamma": 84.54}, "sites": [["Ca", "2i", 0.2105, 0.4212, 0.2657], ["Sb", "2i", 0.272, 0.0684, 0.8563], ["O", "2i", 0.0163, 0.1564, 0.1148], ["O", "2i", 0.169, 0.3573, 0.644], ["O", "2i", 0.4564, 0.7675, 0.0469], ["O", "2i", 0.4854, 0.0663, 0.3856]], "relaxed_in": "r²SCAN", "starting_structure": "a calculated one from the Alexandria database"}, "ground_state": {"method": "r²SCAN", "program": "dft", "energy_above_hull_meV_per_atom": 119, "magnetic_order": "none"}, "notes_on_the_results": {"notes": ["Without the coupling, neither edge is a threefold level that lies clear of the other bands, so no split-off energy is given."]}, "run_times": {"this_property": ["r²SCAN+SOC single point with band energies (12 atoms, 60 k-points, with a search for the band edges over many further k-points): 13 s on 16 vCPUs (AMD EPYC)."]}}